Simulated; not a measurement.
{"formula": "Cs2Pr2PaSe6", "space_group": "C2/m", "property": "magnetic ground state among collinear orders", "method": {"name": "r²SCAN+rVV10", "program": "our DFT code", "known_error": "On compounds of Ce, Yb and the actinides in our tests, it told rightly whether a magnet has a net moment or is an antiferromagnet in 29 of 41, and gave moments to 30 of 43 that have no magnetic order. Its competing phases and elements may have used any of our builds. Put on one zero, their energies agreed within 0.13 meV per atom in nine of ten, but about one magnetic run in fifty ended in another state."}, "notes": ["The moments are spins alone, and a site's is that within a sphere whose radius is about 0.4 of its atom's shortest bond.", "The values with spin–orbit coupling rest on a further run, with no atom moved and the spins started along c. All the others leave it out. That run, and the one without it on the same k-points, are VASP's in r²SCAN, since our DFT code can't add it with our PAW files that hold 4f electrons in the core. VASP's hold them there too.", "Few compounds of Pa have been made, so a missing competing phase is likelier than usual.", "Pr is calculated as trivalent, with its 4f electrons held in the core, so their moment and levels are left out. Its PAW file is pslibrary's, regenerated with an added f projector that was set by agreement with VASP.", "A partly filled 5f shell has several states in r²SCAN, and a calculation can end in one that is up to 0.1 eV per atom above the lowest, with another gap and another ranking of the magnetic orders.", "The moments on protactinium are the spins alone, without the orbital moment, which opposes the spin and is usually as large or larger. The real moments on protactinium, and their order, may be quite different, or they may vanish.", "r²SCAN puts the filled 5f levels of protactinium too high and the empty ones too low, so the real gap may be much wider than r²SCAN's.", "The ground state's values with spin–orbit coupling are our DFT code's without it, plus the changes that VASP finds in r²SCAN, since our DFT code can't add it with our PAW files that hold 4f electrons in the core."], "caution": "Some of these results are doubtful; see the notes after them.", "structure": {"cell": {"a": 7.461, "b": 12.872, "c": 8.842, "beta": 106.71}, "sites": [["Cs", "4g", 0, 0.1702, 0], ["Pr", "4h", 0, 0.3337, 0.5], ["Pa", "2c", 0, 0, 0.5], ["Se", "4i", 0.2563, 0, 0.3119], ["Se", "8j", 0.225, 0.1609, 0.6884]], "relaxed_in": "r²SCAN+rVV10", "starting_structure": "a calculated one from the Alexandria database"}, "values": {"magnetic_order_without_4f_moments": "ferromagnetic", "kind_of_order_is_decided_in_this_method": false, "net_moment_without_4f_moments_μB_per_formula_unit": 1.0, "magnetisation_without_4f_moments_T": 0.029, "site_moments_without_4f_moments_μB": {"Pa": 0.96}, "with_spin_orbit": {"sizes_of_spin_moments_without_4f_moments_μB": {"Pa": 0.93}, "net_spin_moment_without_4f_moments_μB_per_formula_unit": 0.95}, "without_it_on_the_same_k_points": {"sizes_of_spin_moments_without_4f_moments_μB": {"Pa": 0.97}, "net_spin_moment_without_4f_moments_μB_per_formula_unit": 1.0}, "list_of_orders": [{"order": "parallel spins", "energy_meV_per_magnetic_atom": 0}, {"order": "spins opposed in none of the Pa–Pa pairs at 7.44 Å and all at 8.84 Å", "energy_meV_per_magnetic_atom": 0.0}, {"order": "spins opposed in half of the Pa–Pa pairs at 7.44 Å and none at 8.84 Å", "energy_meV_per_magnetic_atom": 1.8}, {"order": "spins opposed in half of the Pa–Pa pairs at 7.44 Å and all at 8.84 Å", "energy_meV_per_magnetic_atom": 1.8}, {"order": "spins opposed in all of the Pa–Pa pairs at 7.44 Å and none at 8.84 Å", "energy_meV_per_magnetic_atom": 2.1}]}, "ground_state": {"method": "r²SCAN+rVV10", "program": "our DFT code", "energy_above_hull_meV_per_atom": 13}, "notes_on_the_results": {"notes": ["By their coarse meshes of k-points, the list's energies can be several meV off.", "The magnetic order is undecided, since the lowest states are too close to rank with confidence. One of them has opposed spins and no net moment, and the values are for another.", "This is the lowest state found from seven collinear starts. The list's distances and energies, per Pa, are from rougher runs with fewer k-points, on the structure relaxed from parallel spins. With the full k-points, and relaxed only where that promised a gain, the best other state lies within 0.1 meV per Pa of it. The list leaves out further states, from +2.1 up."]}}